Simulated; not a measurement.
{"formula": "NaFe(SO4)2", "space_group": "C2/m", "property": "relaxed structure and formation energy", "method": {"name": "r²SCAN+U (U = 2.5 eV on Fe)", "program": "dft", "known_error": "On oxides and halides with a U in our tests, it missed measured formation enthalpies by 0.03 eV per atom and volumes by 1% on average. Its competing phases and elements may have used any of our builds. Put on one zero, their energies agreed within 0.13 meV per atom in nine of ten, but about one magnetic run in fifty ended in another state."}, "notes": ["A learned potential took the relaxation's first steps, and DFT finished it. No distortion of lower symmetry was looked for, except any that an order of spins or orbitals brings, so the crystal may be unstable against one.", "The hull is built from a list of measured and predicted phases of these elements, in the same method. Most of those were relaxed by a learned potential and then loosely by DFT, which in a few left the potential's cell as it was.", "The energies of the metals with a U, and of O₂, F₂ and Cl₂, each have a shift that is fitted to measured formation enthalpies.", "A label such as O1 counts that element's sites, in the structure's order.", "Through its 6 O, Na shares edges with 2 Fe, and corners with 6 S. Through its 6 O, Fe shares edges with 2 Na, and corners with 6 S. Through its 4 O, S shares corners with 3 Na and 3 Fe.", "The formation energy is relative to bcc Na, Fe's fitted energy, orthorhombic S₈ and O₂'s fitted energy.", "Our list of phases has no other structure of this formula, so none was compared.", "Its gap is called direct or indirect in the zone of the magnetic cell, which is twice as large as the crystal's primitive cell and folds its bands.", "In our tests on oxides, the gap in r²SCAN with a U missed measured ones by 0.5 eV on average, and was about as often too wide as too narrow.", "r²SCAN+U can choose the wrong magnetic order, or give one to a crystal that really has none."], "values": {"formation_energy_eV_per_atom": -1.75, "energy_above_hull_meV_per_atom": 0, "band_gap_eV": 2.41, "gap_is_direct": true, "least_direct_gap_eV": 2.41, "density_g_per_cm3": 3.04, "volume_Å3_per_atom": 12.31, "magnetic_order": "antiferromagnetic", "kind_of_order_is_decided_in_this_method": true, "net_moment_μB_per_formula_unit": 0.0, "dimensions_of_bonding": 3, "is_polar": false, "nearest_neighbours_Å": {"S–O": 1.44, "Fe–O": 1.96, "Na–O": 2.38}, "neighbours": {"Na": "6 O (2 at 2.38 and 4 at 2.52 Å) [4 more O at 3.19 Å]", "Fe": "6 O (2 at 1.96 and 4 at 2.03 Å) [FeO₆ octahedron, angles 86 to 94°]", "S": "4 O (1 at 1.44, 1 at 1.48 and 2 at 1.50 Å)", "O1": "1 S at 1.48 Å and 1 Fe at 1.96 Å (S–O–Fe 141°)", "O2": "1 S at 1.44 Å and 1 Na at 2.38 Å", "O3": "1 S at 1.50 Å, 1 Fe at 2.03 Å (S–O–Fe 134°) and 1 Na at 2.52 Å"}, "shortest_distances_of_other_pairs_Å": {"Na–Fe": 3.55}, "lowest_mixture_of_other_formulas": [{"formula": "Na3Fe(SO4)3", "space_group": "R-3", "share_of_atoms": 0.528, "formation_energy_eV_per_atom": -1.865, "structure_is_from": "OQMD"}, {"formula": "Fe2(SO4)3", "space_group": "R-3", "share_of_atoms": 0.472, "formation_energy_eV_per_atom": -1.604, "structure_is_from": "the Materials Project"}], "energy_above_that_mixture_meV_per_atom": -8}, "structure": {"cell": {"a": 8.019, "b": 5.2, "c": 7.09, "beta": 91.52}, "sites": [["Na", "2a", 0, 0, 0], ["Fe", "2c", 0, 0, 0.5], ["S", "4i", 0.3601, 0, 0.723], ["O", "4i", 0.2406, 0, 0.5599], ["O", "4i", 0.2824, 0, 0.9036], ["O", "8j", 0.0313, 0.2672, 0.2947]], "relaxed_in": "r²SCAN+U (U = 2.5 eV on Fe)", "before_relaxation": {"source": "a calculated one from the Materials Project", "space_group": "C2/m", "cell": {"a": 8.176, "b": 5.232, "c": 7.252, "beta": 91.44}, "sites": [["Na", "2a", 0, 0, 0], ["Fe", "2c", 0, 0, 0.5], ["S", "4i", 0.3578, 0, 0.7218], ["O", "4i", 0.237, 0, 0.5642], ["O", "4i", 0.2847, 0, 0.9016], ["O", "8j", 0.035, 0.267, 0.2977]]}}, "notes_on_the_results": {"notes": ["The relaxed crystal is itself among the listed phases, one from the Materials Project, and the Materials Project or the COD lists a sample in its space group.", "Occupations of the d shells' natural orbitals, out of 1 for each spin, with U = 2.5 eV on Fe: Fe, majority 1.00 × 2, 0.99 × 3 and minority 0.22 × 2, 0.10 × 2, 0.06."]}, "run_times": {"relaxation_and_ground_state": ["r²SCAN+U single point, 10 runs (spin-polarised): from 8 s (12 atoms, 60 k-points) to 12 s (24 atoms, 36 k-points, light settings) on 4 vCPUs (AMD EPYC), summing to 1.7 min.", "r²SCAN+U single point, 4 runs (spin-polarised): from 8 s (24 atoms, 48 k-points, light settings) to 16 s (24 atoms, 144 k-points) on 16 vCPUs (AMD EPYC), summing to 45 s.", "r²SCAN+U relaxation (12 atoms, 60 k-points, spin-polarised, 7 steps): 10 s on 16 vCPUs (AMD EPYC).", "r²SCAN+U single point (12 atoms, 60 k-points, light settings): 11 s on 4 vCPUs (AMD EPYC).", "r²SCAN+U single point with band energies, 3 runs (24 atoms, 144 k-points, spin-polarised): from 21 s (bands at 45 k-points) to 48 s (bands at 134 k-points) on 16 vCPUs (AMD EPYC), summing to 97 s.", "Together these used 48 vCPU-minutes."]}}